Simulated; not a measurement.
{"capacitor": "A film of tetragonal (P4mm) BaTiO₃ (001), 17 cation planes thick, ending in BaO, at the polar bulk's lattice, between Pt(001) electrodes, with Pb in place of all the outermost cations at the top face", "model": "It's a periodic stack at 0 K, which starts as one domain with abrupt, coherent interfaces, though the search may move their outermost anions. One slab of the electrode joins the film's top to the next image's bottom, which shorts the capacitor. The cell's area is 15.7 Å², each plane has 1 of the film's cations, and the electrodes are strained onto it. All but three planes at each face of the film move sideways as one, so in its middle the octahedra can't tilt, nor the film polarise in its plane. Each electrode is centred on the fourfold axis of a simple perovskite's cell, and the stack is held to whatever symmetry it has.", "method": "Plane-wave PAW DFT in VASP 6.6.1 at 520 eV, with 6 irreducible k-points, Gaussian smearing of 0.15 eV and no spin. For each face the learned potential PET-MAD proposed structures, from the registries that keep a simple perovskite's fourfold axis, at one orientation of the electrode. Where it found several low ones, they were ranked by three DFT steps each, in a film of 9 cation planes whose middle was held as in the bulk. The whole stack's atoms and its third cell vector were then relaxed in r²SCAN+rVV10, with PET-MAD proposing the steps. Every other method is a single point on that structure. A barrier is the distance from the Fermi level to the film's band edge, extrapolated to its outermost cations along the straight line of the electrostatic potential at its middle's atoms, whose slope is the field. In a polar (001) fluorite that line is fitted with a tail from each face, which falls to 31% a plane, so its field is the one that the middle would have without the faces' distortions. r²SCAN+rVV10's edges are those of a crystal that repeats the film's middle, on a Γ-centred mesh and without spin–orbit coupling. Each other method's edges are those, moved by its difference from r²SCAN+rVV10 in the bulk. r²SCAN+rVV10, PBEsol, LDA and RPBE, whose gaps are too small, are each self-consistent in the whole stack, as is TASK, whose gap is wider. The values with HSE06's edges keep r²SCAN+rVV10's potential and Fermi level in the stack. The polarisation is the Berry phase of the crystal that repeats the middle, and the displacement field adds the electrons' response to the film's field, by PBEsol's optical permittivity. A layer's offset is null where it lacks a fifth or more of the bulk's anions. A contact is a pair within 1.2 times the sum of its covalent radii, and isn't a bond where anions lie between two metals.", "known_errors": "These ideal interfaces miss our marks against measured ones, which are rough, oxidised and full of defects. Our 52 barriers with HSE06's edges are a mean of 0.6 eV (28%) off, counting three that we couldn't calculate as wholly wrong, and their changes between electrodes 0.47 eV (94%), with 71% of signs right. In GaN the Fermi level always came out too near the valence band, by up to 1.2 eV. In our own tests, HSE06 in the whole stack differed from its edges alone by a mean of 0.15 eV, and by up to 0.7 (25%). An electrode twice as thick moved two stacks' barriers by up to 0.07 eV (3%), and Quantum ESPRESSO matched VASP's PBEsol barriers to a mean of 0.01 eV (under 1%). The barriers' changes on switching also miss our mark. Eight are a mean of 0.7 eV (130%) from measured ones, which is worse than guessing no change. SrRuO₃'s screening length on BaTiO₃ is 2.1 and 3.4 times two measured ones. An electrode twice as thick moved two stacks' changes by 0.05 eV (14 and 10%). The four built-in voltages that we checked against measurements were a mean of 1.3 V (about 190%) off, and two had the wrong sign. These energies have no measured values to be checked against. Faces of nearly the same energy can have very different barriers, and the search can miss a lower one. Between HfO₂, Hf₀.₅Zr₀.₅O₂ and ZrO₂ on one electrode, beyond the usual shift between those films, 30% of the barriers differed by over 0.25 eV (14% of their mean), and the worst by 2.5 eV, which can reverse the change on switching. So such a difference may come from the face that was found, and not from the film or electrode.", "numerical_checks": {"polarised_upwards": "The relaxation took 7 DFT points, and left a largest force of 0.021 eV/Å. A single point with spin ended with no moment over 0.05 µB. A finer k-mesh moves PBEsol's barriers by up to 0.024 eV (1.3% of its gap), and the voltage across the film from -0.086 to -0.065 V (by 24%).", "polarised_downwards": "The relaxation took 6 DFT points, and left a largest force of 0.039 eV/Å. A single point with spin ended with no moment over 0.05 µB. A finer k-mesh moves PBEsol's barriers by up to 0.033 eV (1.8% of its gap), and the voltage across the film from -0.266 to -0.266 V (by 0%)."}, "the_film's_bulk": {"lattice": "stress-free", "atoms_in_its_cell": 5, "that_cell's_r²SCAN+rVV10_edges_A": [3.965, 3.965, 4.061], "angles_deg": [90.0, 90.0, 90.0], "gaps_eV": {"r²SCAN+rVV10": 2.23, "PBEsol": 1.83, "LDA": 1.78, "RPBE": 1.91, "TASK": 2.62, "HSE06": 3.33}, "the_polar_phase's_r²SCAN+rVV10_polarisation_across_the_film_uC_per_cm2": 34.4, "its_PBEsol_optical_permittivity": 5.65}, "the_electrodes": {"crystal": "fcc Pt", "face": "Pt(001)", "r²SCAN+rVV10_bulk_a_b_c_A": [3.935, 3.935, 3.935], "principal_strains_to_fit_the_film_percent": [0.8, 0.8], "atomic_planes": 5, "atoms_in_its_first_plane": {"Pt": 2}}, "on_switching": {"about": "Each electrode keeps one registry in both polarities, but its bonding can change. The effective screening length is ε₀ times the barrier's change over the displacement field's, and is negative where that bonding outweighs the imperfect screening.", "the_bottom_electrode": {"electron_barrier_with_the_polarisation_pointing_away_less_towards_it_eV": {"r²SCAN+rVV10": -0.49, "PBEsol": -0.43, "LDA": -0.38, "RPBE": -0.43, "TASK": -0.54, "the_methods_agree_in_sign": "yes", "PBEsol_on_a_finer_k-mesh": -0.46}, "r²SCAN+rVV10_effective_screening_length_A": -0.062}, "the_top_electrode": {"electron_barrier_with_the_polarisation_pointing_away_less_towards_it_eV": {"r²SCAN+rVV10": 0.23, "PBEsol": 0.25, "LDA": 0.27, "RPBE": 0.26, "TASK": 0.23, "the_methods_agree_in_sign": "yes", "PBEsol_on_a_finer_k-mesh": 0.26}, "r²SCAN+rVV10_effective_screening_length_A": 0.029}, "built-in_voltage_as_the_top's_electron_barrier_less_the_bottom's_interpolated_to_no_displacement_field_V": {"r²SCAN+rVV10": -0.17, "PBEsol": -0.17, "LDA": -0.15, "RPBE": -0.17, "TASK": -0.16, "the_methods_agree_in_sign": "yes"}, "mean_of_the_two_electron_barriers_upwards_less_downwards_eV": {"r²SCAN+rVV10": -0.36, "PBEsol": -0.34, "LDA": -0.33, "RPBE": -0.34, "TASK": -0.38, "the_methods_agree_in_sign": "yes"}, "energy_polarised_upwards_less_downwards_J_per_m2": {"r²SCAN+rVV10": 0.37, "PBEsol": 0.34, "LDA": 0.27, "RPBE": 0.55, "the_methods_agree_in_sign": "yes", "PBEsol_on_a_finer_k-mesh": 0.35}, "r²SCAN+rVV10_voltage_on_the_top_electrode_that_would_make_both_equally_stable_to_first_order_V": -0.53}, "what_the_change_does": {"about": "These are against the same capacitor with no change. The changed face was searched afresh, so they include any change in its reconstruction or registry, which can outweigh a small change's own effect.", "without_the_change": "It stays polar, with 111% of the bulk's polarisation across its middle.", "polarised_upwards": {"outcome": "It stays polar, with 96% of the bulk's polarisation across its middle.", "shift_of_the_top's_electron_barrier_eV": {"r²SCAN+rVV10": -0.46, "PBEsol": -0.45, "LDA": -0.41, "RPBE": -0.44, "TASK": -0.46, "the_methods_agree_in_sign": "yes"}}, "polarised_downwards": {"outcome": "It stays polar, with 108% of the bulk's polarisation across its middle.", "shift_of_the_top's_electron_barrier_eV": {"r²SCAN+rVV10": 0.22, "PBEsol": 0.21, "LDA": 0.21, "RPBE": 0.21, "TASK": 0.27, "the_methods_agree_in_sign": "yes"}}}, "polarised_upwards": {"outcome": "It stays polar, with 96% of the bulk's polarisation across its middle.", "between_the_outermost_cation_planes_A": 32.18, "barriers_at_the_bottom_and_top_eV": {"HSE06's edges on r²SCAN+rVV10's line-up": {"for_electrons": [1.04, 0.99], "for_holes": [2.3, 2.35]}, "r²SCAN+rVV10": {"for_electrons": [0.65, 0.59], "for_holes": [1.58, 1.63]}, "PBEsol": {"for_electrons": [0.51, 0.42], "for_holes": [1.32, 1.41]}, "LDA": {"for_electrons": [0.47, 0.36], "for_holes": [1.31, 1.41]}, "RPBE": {"for_electrons": [0.55, 0.46], "for_holes": [1.36, 1.45]}, "TASK": {"for_electrons": [0.83, 0.81], "for_holes": [1.8, 1.82]}, "PBEsol_on_a_finer_k-mesh": {"for_electrons": [0.51, 0.44], "for_holes": [1.32, 1.38]}}, "upward_field_in_the_film_MV_per_cm": {"r²SCAN+rVV10": -0.2, "PBEsol": -0.3, "LDA": -0.3, "RPBE": -0.3, "TASK": -0.1}, "r²SCAN+rVV10_in_the_middle": {"upward_polarisation_of_its_structure_at_no_field_uC_per_cm2": 32.9, "upward_displacement_field_uC_per_cm2": 32.8, "strain_across_the_film_percent": -0.3}, "r²SCAN+rVV10_cation_planes_from_the_bottom": {"height_A": [0.0, 1.97, 3.95, 6.04, 8.0, 10.1, 12.06, 14.15, 16.11, 18.2, 20.16, 22.25, 24.21, 26.31, 28.27, 30.41, 32.18], "cations'_offset_above_their_layer's_anions_A": [0.3, 0.1, 0.13, 0.13, 0.12, 0.14, 0.12, 0.14, 0.12, 0.13, 0.12, 0.13, 0.12, 0.14, 0.12, 0.17, -0.04], "that_offset_in_the_bulk_A": [0.13, 0.14, 0.13, 0.14, 0.13, 0.14, 0.13, 0.14, 0.13, 0.14, 0.13, 0.14, 0.13, 0.14, 0.13, 0.14, 0.13], "states_at_the_Fermi_level_per_eV_and_cation": [0.014, 0.016, 0.0003, 0.00095, 7.8e-06, 6.9e-05, 4.8e-07, 5.4e-06, 3.7e-08, 4.4e-06, 2.1e-07, 6.4e-05, 1.9e-05, 0.0013, 0.0015, 0.028, 0.11], "cations'_mean_Bader_charge_e": [1.5, 2.27, 1.56, 2.29, 1.56, 2.29, 1.56, 2.29, 1.56, 2.29, 1.56, 2.29, 1.56, 2.29, 1.56, 2.28, 1.28]}, "r²SCAN+rVV10_interfaces": {"bottom": {"outermost_cations_to_the_electrode's_first_plane_A": 2.65, "that_plane's_buckling_A": 0.47, "outermost_non-metals'_heights_beyond_those_cations_A": {"O": [0.3]}, "contacts_from_the_film_to_the_electrode": [{"pair": "O–Pt", "per_nm2": 6.4, "shortest_and_mean_A": [2.11, 2.11]}, {"pair": "Ba–Pt", "per_nm2": 31.8, "shortest_and_mean_A": [2.89, 3.54]}], "Bader_charge_of_the_electrode's_nearer_half_e_per_nm2": -0.1, "outermost_non-metals'_mean_Bader_charges_e": {"O": -1.18}, "search": "PET-MAD relaxed 4 structures, and DFT tried 2. In J/m² over the chosen one, as the mean of both polarities, they had 0.00, 0.37 in r²SCAN+rVV10, roughly, and 0.00, 0.12 on PET-MAD."}, "top": {"outermost_cations_to_the_electrode's_first_plane_A": 2.58, "that_plane's_buckling_A": 0.18, "outermost_non-metals'_heights_beyond_those_cations_A": {"O": [0.04]}, "contacts_from_the_film_to_the_electrode": [{"pair": "Pb–Pt", "per_nm2": 6.4, "shortest_and_mean_A": [2.67, 2.67]}], "Bader_charge_of_the_electrode's_nearer_half_e_per_nm2": -0.93, "outermost_non-metals'_mean_Bader_charges_e": {"O": -1.14}, "search": "Of 4 structures relaxed on PET-MAD, no other was distinct and low enough to try in DFT."}}, "r²SCAN+rVV10_structure": {"formula": "Ba8O25Ti8Pb1Pt10", "cell_A": [[3.965, 0.0, 0.0], [0.0, 3.965, 0.0], [0.0, 0.0, 45.254]], "atoms_x_y_z_A": "Pt 1.98 0.00 -4.65; Pt 0.00 1.98 -4.65; Pt 0.00 0.00 -2.89; Pt 1.98 1.98 -2.42; O 1.98 1.98 -0.30; Ba 0.00 0.00 0.00; O 1.98 0.00 1.87; O 0.00 1.98 1.87; Ti 1.98 1.98 1.97; O 1.98 1.98 3.82; Ba 0.00 0.00 3.95; O 1.98 0.00 5.91; O 0.00 1.98 5.91; Ti 1.98 1.98 6.04; O 1.98 1.98 7.88; Ba 0.00 0.00 8.00; O 1.98 0.00 9.96; O 0.00 1.98 9.96; Ti 1.98 1.98 10.10; O 1.98 1.98 11.94; Ba 0.00 0.00 12.06; O 1.98 0.00 14.02; O 0.00 1.98 14.02; Ti 1.98 1.98 14.15; O 1.98 1.98 15.99; Ba 0.00 0.00 16.11; O 1.98 0.00 18.06; O 0.00 1.98 18.06; Ti 1.98 1.98 18.20; O 1.98 1.98 20.04; Ba 0.00 0.00 20.16; O 1.98 0.00 22.11; O 0.00 1.98 22.11; Ti 1.98 1.98 22.25; O 1.98 1.98 24.09; Ba 0.00 0.00 24.21; O 1.98 0.00 26.17; O 0.00 1.98 26.17; Ti 1.98 1.98 26.31; O 1.98 1.98 28.15; Ba 0.00 0.00 28.27; O 1.98 0.00 30.24; O 0.00 1.98 30.24; Ti 1.98 1.98 30.41; Pb 0.00 0.00 32.18; O 1.98 1.98 32.23; Pt 1.98 1.98 34.68; Pt 0.00 0.00 34.85; Pt 1.98 0.00 36.72; Pt 0.00 1.98 36.72; Pt 1.98 1.98 38.65; Pt 0.00 0.00 38.67"}}, "polarised_downwards": {"outcome": "It stays polar, with 108% of the bulk's polarisation across its middle.", "between_the_outermost_cation_planes_A": 32.3, "barriers_at_the_bottom_and_top_eV": {"HSE06's edges on r²SCAN+rVV10's line-up": {"for_electrons": [1.53, 1.21], "for_holes": [1.81, 2.13]}, "r²SCAN+rVV10": {"for_electrons": [1.13, 0.82], "for_holes": [1.1, 1.41]}, "PBEsol": {"for_electrons": [0.94, 0.67], "for_holes": [0.89, 1.16]}, "LDA": {"for_electrons": [0.85, 0.64], "for_holes": [0.93, 1.15]}, "RPBE": {"for_electrons": [0.98, 0.72], "for_holes": [0.94, 1.2]}, "TASK": {"for_electrons": [1.37, 1.04], "for_holes": [1.26, 1.59]}, "PBEsol_on_a_finer_k-mesh": {"for_electrons": [0.97, 0.71], "for_holes": [0.86, 1.12]}}, "upward_field_in_the_film_MV_per_cm": {"r²SCAN+rVV10": -1.0, "PBEsol": -0.8, "LDA": -0.7, "RPBE": -0.8, "TASK": -1.0}, "r²SCAN+rVV10_in_the_middle": {"upward_polarisation_of_its_structure_at_no_field_uC_per_cm2": -37.0, "upward_displacement_field_uC_per_cm2": -37.5, "strain_across_the_film_percent": 0.3}, "r²SCAN+rVV10_cation_planes_from_the_bottom": {"height_A": [0.0, 1.96, 4.09, 6.06, 8.16, 10.13, 12.24, 14.2, 16.31, 18.28, 20.38, 22.35, 24.45, 26.43, 28.5, 30.54, 32.3], "cations'_offset_above_their_layer's_anions_A": [-0.17, -0.15, -0.15, -0.15, -0.14, -0.15, -0.14, -0.15, -0.14, -0.15, -0.14, -0.15, -0.15, -0.15, -0.18, -0.08, -0.31], "that_offset_in_the_bulk_A": [-0.13, -0.14, -0.13, -0.14, -0.13, -0.14, -0.13, -0.14, -0.13, -0.14, -0.13, -0.14, -0.13, -0.14, -0.13, -0.14, -0.13], "states_at_the_Fermi_level_per_eV_and_cation": [0.014, 0.0074, 0.0001, 0.00044, 1.2e-06, 2.9e-05, 4.7e-08, 3.2e-06, 8.4e-08, 1.1e-05, 1.2e-06, 0.00015, 3.4e-05, 0.0022, 0.0015, 0.045, 0.072], "cations'_mean_Bader_charge_e": [1.54, 2.27, 1.57, 2.28, 1.56, 2.28, 1.56, 2.28, 1.56, 2.28, 1.56, 2.28, 1.56, 2.28, 1.56, 2.29, 1.36]}, "r²SCAN+rVV10_interfaces": {"bottom": {"outermost_cations_to_the_electrode's_first_plane_A": 3.13, "that_plane's_buckling_A": 0.05, "outermost_non-metals'_heights_beyond_those_cations_A": {"O": [-0.17]}, "contacts_from_the_film_to_the_electrode": [{"pair": "Ba–Pt", "per_nm2": 31.8, "shortest_and_mean_A": [3.15, 3.97]}], "Bader_charge_of_the_electrode's_nearer_half_e_per_nm2": -1.69, "outermost_non-metals'_mean_Bader_charges_e": {"O": -1.23}, "search": "PET-MAD relaxed 4 structures, and DFT tried 2. In J/m² over the chosen one, as the mean of both polarities, they had 0.00, 0.37 in r²SCAN+rVV10, roughly, and 0.00, 0.12 on PET-MAD."}, "top": {"outermost_cations_to_the_electrode's_first_plane_A": 2.53, "that_plane's_buckling_A": 0.31, "outermost_non-metals'_heights_beyond_those_cations_A": {"O": [0.31]}, "contacts_from_the_film_to_the_electrode": [{"pair": "O–Pt", "per_nm2": 6.4, "shortest_and_mean_A": [2.07, 2.07]}, {"pair": "Pb–Pt", "per_nm2": 6.4, "shortest_and_mean_A": [2.69, 2.69]}], "Bader_charge_of_the_electrode's_nearer_half_e_per_nm2": 0.25, "outermost_non-metals'_mean_Bader_charges_e": {"O": -1.13}, "search": "Of 4 structures relaxed on PET-MAD, no other was distinct and low enough to try in DFT."}}, "r²SCAN+rVV10_structure": {"formula": "Pb1O25Ti8Ba8Pt10", "cell_A": [[3.965, 0.0, 0.0], [0.0, 3.965, 0.0], [0.0, 0.0, 45.718]], "atoms_x_y_z_A": "Pt 0.00 0.00 -6.98; Pt 1.98 1.98 -6.95; Pt 1.98 0.00 -5.04; Pt 0.00 1.98 -5.04; Pt 0.00 0.00 -3.15; Pt 1.98 1.98 -3.10; Ba 0.00 0.00 0.00; O 1.98 1.98 0.17; Ti 1.98 1.98 1.96; O 1.98 0.00 2.11; O 0.00 1.98 2.11; Ba 0.00 0.00 4.09; O 1.98 1.98 4.24; Ti 1.98 1.98 6.06; O 1.98 0.00 6.21; O 0.00 1.98 6.21; Ba 0.00 0.00 8.16; O 1.98 1.98 8.30; Ti 1.98 1.98 10.13; O 1.98 0.00 10.28; O 0.00 1.98 10.28; Ba 0.00 0.00 12.24; O 1.98 1.98 12.38; Ti 1.98 1.98 14.20; O 1.98 0.00 14.36; O 0.00 1.98 14.36; Ba 0.00 0.00 16.31; O 1.98 1.98 16.45; Ti 1.98 1.98 18.28; O 1.98 0.00 18.43; O 0.00 1.98 18.43; Ba 0.00 0.00 20.38; O 1.98 1.98 20.52; Ti 1.98 1.98 22.35; O 1.98 0.00 22.50; O 0.00 1.98 22.50; Ba 0.00 0.00 24.45; O 1.98 1.98 24.60; Ti 1.98 1.98 26.43; O 1.98 0.00 26.57; O 0.00 1.98 26.57; Ba 0.00 0.00 28.50; O 1.98 1.98 28.68; Ti 1.98 1.98 30.54; O 1.98 0.00 30.63; O 0.00 1.98 30.63; Pb 0.00 0.00 32.30; O 1.98 1.98 32.61; Pt 1.98 1.98 34.68; Pt 0.00 0.00 34.99; Pt 1.98 0.00 36.81; Pt 0.00 1.98 36.81"}}, "run_times": ["r²SCAN+rVV10 relaxation of the film's bulk crystal in VASP (5 atoms): 494 s on 32 vCPUs (AMD EPYC).", "r²SCAN+rVV10, PBEsol, LDA, RPBE, TASK band edges of the film's bulk crystal in VASP (5 atoms): 51 s on 32 vCPUs (AMD EPYC).", "HSE06 band edges of the film's bulk crystal in VASP (5 atoms): 881 s on 32 vCPUs (AMD EPYC).", "r²SCAN+rVV10 Berry phases and PBEsol optical permittivity of the film's bulk crystal in VASP (5 atoms): 1,003 s on 32 vCPUs (AMD EPYC).", "r²SCAN+rVV10 relaxation of an electrode's bulk crystal in VASP (4 atoms): 309 s on 16 vCPUs (AMD EPYC).", "search for an interface's structure with the learned potential PET-MAD, 4 runs (27 atoms): 28 to 35 s each on 8 vCPUs (AMD EPYC, Intel Xeon).", "first relaxation of a capacitor with the learned potential PET-MAD, 5 runs (32 to 52 atoms): 13 to 18 s each on 8 vCPUs (AMD EPYC).", "r²SCAN+rVV10 relaxation of a capacitor in VASP, with steps from PET-MAD, 5 runs (32 to 52 atoms): 360 to 2,505 s each on 32 vCPUs (AMD EPYC, Intel Xeon).", "r²SCAN+rVV10 single point of a capacitor in VASP, with Bader charges by critic2, 3 runs (52 atoms): 282 to 391 s each on 32 vCPUs (AMD EPYC, Intel Xeon).", "PBEsol, LDA, RPBE single points of a capacitor in VASP, 3 runs (52 atoms): 306 to 394 s each on 32 vCPUs (AMD EPYC, Intel Xeon).", "PBEsol single point of a capacitor in VASP, 3 runs (52 atoms): 217 to 300 s each on 32 vCPUs (AMD EPYC, Intel Xeon).", "r²SCAN+rVV10 single point of a capacitor with spin in VASP, 3 runs (52 atoms): 817 to 986 s each on 32 vCPUs (AMD EPYC).", "TASK single point of a capacitor in VASP, 3 runs (52 atoms): 266 to 464 s each on 32 vCPUs (AMD EPYC).", "r²SCAN+rVV10 band edges and Berry phase of a crystal that repeats the film's middle in VASP, 3 runs (5 atoms): 88 to 116 s each on 32 vCPUs (AMD EPYC, Intel Xeon)."]}